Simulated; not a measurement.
{"material": "amorphous Ho₀.₇Ti₀.₃O₁.₂N₀.₃ on GaN", "family": "amorphous insulators on GaN and silicon carbide", "design": {"channel": "GaN", "host": "Ho", "guest": "Ti", "share": 0.3, "nitrogen": 0.2}, "what": "one periodic stack of amorphous Ho₀.₇Ti₀.₃O₁.₂N₀.₃ and GaN(0001), with two interfaces", "formula": "Ga120Ho30Ti13H18N134O59", "method": "Quenched from the melt with the learned potential PET-MAD, and partly relaxed in r²SCAN (our DFT code) with the channel's inner planes held. The barriers use this stack's line-up, HSE06 edges for the channel, and dielectric-dependent PBE0 edges for the vibrating glass. The channel is two mirrored halves, whose backs are capped with hydrogen and face each other across a gap.", "check_against_measurements": {"summary": "Barriers for holes were compared with 18 photoemission values from three groups, mostly of simple oxides on GaN. A change of insulator within one group's values was 0.63 eV off, against 1.03 eV for predicting no change, but among the metal oxides alone it was hardly better than predicting no change. Barriers for electrons failed the same check (1.6 eV off, no better than no change), and oxynitrides, the interface's own dipole and the other properties are unchecked.", "properties": {"barrier for holes": {"bar": "missed, with an error in a change of 0.63 eV, where 0.5 was allowed and predicting no change gives 1.03", "least_change_taken_as_resolved": "0.65 eV"}}, "failed": {"barrier for electrons": "an error in a change of 1.63 eV, against a bar of 0.50 and 1.60 for predicting no change"}}, "known_limit": "Against 12 measured cases on GaN and SiC, ten of this method's conduction edges were within about 0.8 eV, as often high as low. MgO's was about 3 eV too low, and that of an oxide of Al and Ti 1.5 eV too high. So a change in the barrier for electrons between insulators was no better than predicting none. Where our DFT code holds a lanthanide's 4f shell in the core, it uses pslibrary's PAW files with an added f projector. That projector was set by agreement with VASP, so a repeat in VASP isn't wholly independent.", "caveats": ["The learned potential treated Ho as Y. DFT has Ho with its 4f shell in the core, so the edges leave out any 4f levels.", "By our own rule, a cell is partly crystallised if its cations' strongest Bragg peak is over half a perfect crystal's. Glassy ones have 0.15 to 0.4 of it, and some lie between.", "The hybrid's gaps of these glasses can miss those of real films by about 2 eV either way. Silica's is 9.9 eV against a measured 8.9 (Afanas'ev and Stesmans, 2000), and MgO's barriers on GaN are 2.3 eV for holes and 0.1 for electrons, against a measured 1.2 and 2.8 (Supardan and colleagues, 2019)."], "quench_ps": 13.8, "partly_crystallised": false, "strongest_bragg_peak_of_the_cations": 0.225, "barriers_ev": {"electrons": 1.326, "holes": -0.194}, "r2scan_gap_at_one_k_point_ev": 1.718, "largest_force_left_ev_angstrom": 0.114, "structure_from_learned_potential": {"lattice_angstrom": [[9.567, 5.524, 0.0], [-9.567, 5.524, 0.0], [0.0, 0.0, 46.444]], "sites_fractional": [["Ga", 0.9997, 0.5003, 0.6021], ["Ga", 0.1655, 0.8328, 0.6043], ["Ga", 0.0015, 0.0001, 0.6044], ["Ga", 0.1684, 0.3314, 0.6028], ["Ga", 0.335, 0.6671, 0.6045], ["Ga", 0.3342, 0.1678, 0.6048], ["Ga", 0.5019, 0.4982, 0.6043], ["Ga", 0.6648, 0.8275, 0.6063], ["Ga", 0.5003, 0.9948, 0.6051], ["Ga", 0.6633, 0.3316, 0.606], ["Ga", 0.829, 0.6618, 0.6052], ["Ga", 0.8324, 0.1643, 0.5965], ["N", 0.1677, 0.6666, 0.5902], ["N", 0.3352, 0.0004, 0.5909], ["N", 0.1674, 0.1657, 0.5899], ["N", 0.3349, 0.4997, 0.5907], ["N", 0.501, 0.8305, 0.5903], ["N", 0.5002, 0.3314, 0.5901], ["N", 0.6665, 0.6642, 0.5899], ["N", 0.8314, 0.9963, 0.5907], ["N", 0.6652, 0.1656, 0.5909], ["N", 0.8308, 0.4962, 0.5907], ["N", 0.996, 0.8301, 0.5906], ["N", 0.0004, 0.332, 0.5894], ["Ga", 0.1678, 0.6677, 0.5481], ["Ga", 0.3335, 0.0003, 0.5488], ["Ga", 0.1673, 0.1662, 0.5481], ["Ga", 0.3347, 0.5008, 0.5484], ["Ga", 0.5004, 0.8328, 0.5486], ["Ga", 0.4998, 0.3332, 0.5484], ["Ga", 0.6668, 0.6662, 0.5484], ["Ga", 0.8328, 0.9969, 0.5477], ["Ga", 0.6641, 0.1667, 0.5478], ["Ga", 0.8321, 0.4998, 0.5485], ["Ga", 0.9992, 0.8322, 0.5486], ["Ga", 0.0016, 0.3346, 0.5469], ["N", 0.0, 0.5, 0.5344], ["N", 0.1667, 0.8333, 0.5344], ["N", 0.0, 0.0, 0.5344], ["N", 0.1667, 0.3333, 0.5344], ["N", 0.3333, 0.6667, 0.5344], ["N", 0.3333, 0.1667, 0.5344], ["N", 0.5, 0.5, 0.5344], ["N", 0.6667, 0.8333, 0.5344], ["N", 0.5, 0.0, 0.5344], ["N", 0.6667, 0.3333, 0.5344], ["N", 0.8333, 0.6667, 0.5344], ["N", 0.8333, 0.1667, 0.5344], ["Ga", 0.0, 0.5, 0.4923], ["Ga", 0.1667, 0.8333, 0.4923], ["Ga", 0.0, 0.0, 0.4923], ["Ga", 0.1667, 0.3333, 0.4923], ["Ga", 0.3333, 0.6667, 0.4923], ["Ga", 0.3333, 0.1667, 0.4923], ["Ga", 0.5, 0.5, 0.4923], ["Ga", 0.6667, 0.8333, 0.4923], ["Ga", 0.5, 0.0, 0.4923], ["Ga", 0.6667, 0.3333, 0.4923], ["Ga", 0.8333, 0.6667, 0.4923], ["Ga", 0.8333, 0.1667, 0.4923], ["N", 0.1667, 0.6667, 0.4785], ["N", 0.3333, 1.0, 0.4785], ["N", 0.1667, 0.1667, 0.4785], ["N", 0.3333, 0.5, 0.4785], ["N", 0.5, 0.8333, 0.4785], ["N", 0.5, 0.3333, 0.4785], ["N", 0.6667, 0.6667, 0.4785], ["N", 0.8333, 1.0, 0.4785], ["N", 0.6667, 0.1667, 0.4785], ["N", 0.8333, 0.5, 0.4785], ["N", 0.0, 0.8333, 0.4785], ["N", 1.0, 0.3333, 0.4785], ["Ga", 0.1667, 0.6667, 0.4364], ["Ga", 0.3333, 1.0, 0.4364], ["Ga", 0.1667, 0.1667, 0.4364], ["Ga", 0.3333, 0.5, 0.4364], ["Ga", 0.5, 0.8333, 0.4364], ["Ga", 0.5, 0.3333, 0.4364], ["Ga", 0.6667, 0.6667, 0.4364], ["Ga", 0.8333, 1.0, 0.4364], ["Ga", 0.6667, 0.1667, 0.4364], ["Ga", 0.8333, 0.5, 0.4364], ["Ga", 0.0, 0.8333, 0.4364], ["Ga", 1.0, 0.3333, 0.4364], ["N", 0.0, 0.5, 0.4226], ["N", 0.1667, 0.8333, 0.4226], ["N", 0.0, 0.0, 0.4226], ["N", 0.1667, 0.3333, 0.4226], ["N", 0.3333, 0.6667, 0.4226], ["N", 0.3333, 0.1667, 0.4226], ["N", 0.5, 0.5, 0.4226], ["N", 0.6667, 0.8333, 0.4226], ["N", 0.5, 0.0, 0.4226], ["N", 0.6667, 0.3333, 0.4226], ["N", 0.8333, 0.6667, 0.4226], ["N", 0.8333, 0.1667, 0.4226], ["Ga", 0.0, 0.5, 0.3804], ["Ga", 0.1667, 0.8333, 0.3804], ["Ga", 0.0, 0.0, 0.3804], ["Ga", 0.1667, 0.3333, 0.3804], ["Ga", 0.3333, 0.6667, 0.3804], ["Ga", 0.3333, 0.1667, 0.3804], ["Ga", 0.5, 0.5, 0.3804], ["Ga", 0.6667, 0.8333, 0.3804], ["Ga", 0.5, 0.0, 0.3804], ["Ga", 0.6667, 0.3333, 0.3804], ["Ga", 0.8333, 0.6667, 0.3804], ["Ga", 0.8333, 0.1667, 0.3804], ["N", 0.1667, 0.6667, 0.3667], ["N", 0.3333, 1.0, 0.3667], ["N", 0.1667, 0.1667, 0.3667], ["N", 0.3333, 0.5, 0.3667], ["N", 0.5, 0.8333, 0.3667], ["N", 0.5, 0.3333, 0.3667], ["N", 0.6667, 0.6667, 0.3667], ["N", 0.8333, 1.0, 0.3667], ["N", 0.6667, 0.1667, 0.3667], ["N", 0.8333, 0.5, 0.3667], ["N", 0.0, 0.8333, 0.3667], ["N", 1.0, 0.3333, 0.3667], ["H", 0.3333, 1.0, 0.3447], ["H", 0.1667, 0.1667, 0.3447], ["H", 0.3333, 0.5, 0.3447], ["H", 0.5, 0.8333, 0.3447], ["H", 0.6667, 0.6667, 0.3447], ["H", 0.6667, 0.1667, 0.3447], ["H", 0.8333, 0.5, 0.3447], ["H", 0.0, 0.8333, 0.3447], ["H", 1.0, 0.3333, 0.3447], ["Ga", 0.0027, 0.4978, 0.009], ["Ga", 0.1609, 0.8361, 0.0], ["Ga", 0.9964, 0.9991, 0.9979], ["Ga", 0.1738, 0.3414, 0.9975], ["Ga", 0.3348, 0.672, 0.999], ["Ga", 0.3333, 0.1753, 0.0012], ["Ga", 0.5258, 0.4963, 0.0002], ["Ga", 0.6534, 0.8206, 0.0001], ["Ga", 0.501, 0.0066, 0.0005], ["Ga", 0.6683, 0.3503, 0.9994], ["Ga", 0.8177, 0.651, 0.9986], ["Ga", 0.8345, 0.162, 0.9958], ["N", 0.1687, 0.6699, 0.0135], ["N", 0.3292, 0.0028, 0.0131], ["N", 0.1615, 0.1691, 0.0129], ["N", 0.347, 0.5065, 0.0102], ["N", 0.4959, 0.8367, 0.014], ["N", 0.4996, 0.3277, 0.0174], ["N", 0.6687, 0.6699, 0.0164], ["N", 0.8257, 0.9928, 0.0125], ["N", 0.6712, 0.1764, 0.0108], ["N", 0.8408, 0.5011, 0.0162], ["N", 0.99, 0.8262, 0.0115], ["N", 0.0035, 0.3307, 0.0133], ["Ga", 0.169, 0.6692, 0.0568], ["Ga", 0.3334, 0.0013, 0.0557], ["Ga", 0.1656, 0.1668, 0.0553], ["Ga", 0.3362, 0.5007, 0.0546], ["Ga", 0.5003, 0.8339, 0.056], ["Ga", 0.5, 0.3328, 0.0576], ["Ga", 0.6671, 0.6674, 0.057], ["Ga", 0.8322, 0.9985, 0.0548], ["Ga", 0.6683, 0.1691, 0.0545], ["Ga", 0.8321, 0.5002, 0.0576], ["Ga", 0.9973, 0.8322, 0.0548], ["Ga", 0.0001, 0.3297, 0.0563], ["N", 0.0, 0.5, 0.0697], ["N", 0.1667, 0.8333, 0.0697], ["N", 0.0, 0.0, 0.0697], ["N", 0.1667, 0.3333, 0.0697], ["N", 0.3333, 0.6667, 0.0697], ["N", 0.3333, 0.1667, 0.0697], ["N", 0.5, 0.5, 0.0697], ["N", 0.6667, 0.8333, 0.0697], ["N", 0.5, 0.0, 0.0697], ["N", 0.6667, 0.3333, 0.0697], ["N", 0.8333, 0.6667, 0.0697], ["N", 0.8333, 0.1667, 0.0697], ["Ga", 0.0, 0.5, 0.1118], ["Ga", 0.1667, 0.8333, 0.1118], ["Ga", 0.0, 0.0, 0.1118], ["Ga", 0.1667, 0.3333, 0.1118], ["Ga", 0.3333, 0.6667, 0.1118], ["Ga", 0.3333, 0.1667, 0.1118], ["Ga", 0.5, 0.5, 0.1118], ["Ga", 0.6667, 0.8333, 0.1118], ["Ga", 0.5, 0.0, 0.1118], ["Ga", 0.6667, 0.3333, 0.1118], ["Ga", 0.8333, 0.6667, 0.1118], ["Ga", 0.8333, 0.1667, 0.1118], ["N", 0.1667, 0.6667, 0.1256], ["N", 0.3333, 1.0, 0.1256], ["N", 0.1667, 0.1667, 0.1256], ["N", 0.3333, 0.5, 0.1256], ["N", 0.5, 0.8333, 0.1256], ["N", 0.5, 0.3333, 0.1256], ["N", 0.6667, 0.6667, 0.1256], ["N", 0.8333, 1.0, 0.1256], ["N", 0.6667, 0.1667, 0.1256], ["N", 0.8333, 0.5, 0.1256], ["N", 0.0, 0.8333, 0.1256], ["N", 1.0, 0.3333, 0.1256], ["Ga", 0.1667, 0.6667, 0.1678], ["Ga", 0.3333, 1.0, 0.1678], ["Ga", 0.1667, 0.1667, 0.1678], ["Ga", 0.3333, 0.5, 0.1678], ["Ga", 0.5, 0.8333, 0.1678], ["Ga", 0.5, 0.3333, 0.1678], ["Ga", 0.6667, 0.6667, 0.1678], ["Ga", 0.8333, 1.0, 0.1678], ["Ga", 0.6667, 0.1667, 0.1678], ["Ga", 0.8333, 0.5, 0.1678], ["Ga", 0.0, 0.8333, 0.1678], ["Ga", 1.0, 0.3333, 0.1678], ["N", 0.0, 0.5, 0.1815], ["N", 0.1667, 0.8333, 0.1815], ["N", 0.0, 0.0, 0.1815], ["N", 0.1667, 0.3333, 0.1815], ["N", 0.3333, 0.6667, 0.1815], ["N", 0.3333, 0.1667, 0.1815], ["N", 0.5, 0.5, 0.1815], ["N", 0.6667, 0.8333, 0.1815], ["N", 0.5, 0.0, 0.1815], ["N", 0.6667, 0.3333, 0.1815], ["N", 0.8333, 0.6667, 0.1815], ["N", 0.8333, 0.1667, 0.1815], ["Ga", 0.0, 0.5, 0.2237], ["Ga", 0.1667, 0.8333, 0.2237], ["Ga", 0.0, 0.0, 0.2237], ["Ga", 0.1667, 0.3333, 0.2237], ["Ga", 0.3333, 0.6667, 0.2237], ["Ga", 0.3333, 0.1667, 0.2237], ["Ga", 0.5, 0.5, 0.2237], ["Ga", 0.6667, 0.8333, 0.2237], ["Ga", 0.5, 0.0, 0.2237], ["Ga", 0.6667, 0.3333, 0.2237], ["Ga", 0.8333, 0.6667, 0.2237], ["Ga", 0.8333, 0.1667, 0.2237], ["N", 0.1667, 0.6667, 0.2375], ["N", 0.3333, 1.0, 0.2375], ["N", 0.1667, 0.1667, 0.2375], ["N", 0.3333, 0.5, 0.2375], ["N", 0.5, 0.8333, 0.2375], ["N", 0.5, 0.3333, 0.2375], ["N", 0.6667, 0.6667, 0.2375], ["N", 0.8333, 1.0, 0.2375], ["N", 0.6667, 0.1667, 0.2375], ["N", 0.8333, 0.5, 0.2375], ["N", 0.0, 0.8333, 0.2375], ["N", 1.0, 0.3333, 0.2375], ["H", 0.3333, 1.0, 0.2594], ["H", 0.1667, 0.1667, 0.2594], ["H", 0.3333, 0.5, 0.2594], ["H", 0.5, 0.8333, 0.2594], ["H", 0.6667, 0.6667, 0.2594], ["H", 0.6667, 0.1667, 0.2594], ["H", 0.8333, 0.5, 0.2594], ["H", 0.0, 0.8333, 0.2594], ["H", 1.0, 0.3333, 0.2594], ["N", 0.1338, 0.4599, 0.6974], ["Ti", 0.9222, 0.4048, 0.8736], ["Ho", 0.8906, 0.5637, 0.7998], ["O", 0.3275, 0.7908, 0.7615], ["Ho", 0.0694, 0.9097, 0.9189], ["O", 0.2248, 0.9723, 0.7572], ["N", 0.9841, 0.3066, 0.9013], ["Ho", 0.4373, 0.51, 0.7967], ["O", 0.6561, 0.3276, 0.6457], ["O", 0.0048, 0.6402, 0.7579], ["Ti", 0.4152, 0.2509, 0.9284], ["O", 0.4824, 0.1867, 0.6967], ["O", 0.4985, 0.2371, 0.8627], ["O", 0.9783, 0.6699, 0.6982], ["Ho", 0.5013, 0.4515, 0.8658], ["O", 0.6091, 0.8666, 0.7259], ["O", 0.5025, 0.6338, 0.6907], ["N", 0.7847, 0.3004, 0.7163], ["O", 0.6766, 0.0093, 0.9035], ["Ho", 0.9861, 0.8334, 0.668], ["Ho", 0.2985, 0.161, 0.7349], ["O", 0.3401, 0.849, 0.6976], ["N", 0.6094, 0.2002, 0.8072], ["N", 0.4976, 0.4351, 0.9157], ["Ho", 0.1398, 0.1755, 0.6745], ["O", 0.945, 0.0177, 0.9027], ["Ho", 0.1633, 0.5714, 0.7765], ["O", 0.0119, 0.0104, 0.9585], ["O", 0.0215, 0.1124, 0.8067], ["Ho", 0.1806, 0.7911, 0.8514], ["O", 0.542, 0.1909, 0.9222], ["Ti", 0.1603, 0.4941, 0.6592], ["O", 0.1672, 0.9992, 0.697], ["N", 0.3737, 0.2726, 0.7834], ["Ho", 0.3436, 0.0037, 0.6677], ["O", 0.8661, 0.4564, 0.9117], ["Ho", 0.7367, 0.552, 0.9225], ["O", 0.3651, 0.2623, 0.9656], ["O", 0.3189, 0.6524, 0.645], ["Ho", 0.3749, 0.9844, 0.7888], ["O", 0.5226, 0.4872, 0.644], ["O", 0.605, 0.4349, 0.8194], ["N", 0.9475, 0.344, 0.7761], ["Ho", 0.8448, 0.4653, 0.6738], ["O", 0.8399, 0.4591, 0.8432], ["Ho", 0.7587, 0.2205, 0.9256], ["O", 0.5627, 0.9461, 0.7861], ["O", 0.7916, 0.7784, 0.6971], ["Ho", 0.2302, 0.1651, 0.8225], ["O", 0.5256, 0.1748, 0.7534], ["Ti", 0.8472, 0.7751, 0.8548], ["Ti", 0.5058, 0.7955, 0.7594], ["Ho", 0.225, 0.4731, 0.8557], ["O", 0.2373, 0.1359, 0.915], ["O", 0.8204, 0.6452, 0.6455], ["O", 0.9263, 0.0761, 0.701], ["Ti", 0.5563, 0.3172, 0.7855], ["O", 0.8707, 0.8385, 0.7496], ["O", 0.1603, 0.8442, 0.6432], ["Ho", 0.1725, 0.8037, 0.7274], ["O", 0.1686, 0.8428, 0.9593], ["O", 0.1876, 0.3955, 0.958], ["Ho", 0.8218, 0.6368, 0.7304], ["O", 0.3414, 0.1846, 0.6446], ["O", 0.4802, 0.983, 0.9609], ["O", 0.8549, 0.7643, 0.9321], ["N", 0.6563, 0.7943, 0.6457], ["O", 0.1745, 0.266, 0.7327], ["Ho", 0.1147, 0.5189, 0.9228], ["O", 0.6049, 0.7442, 0.7866], ["Ho", 0.4996, 0.0469, 0.8835], ["O", 0.7218, 0.6254, 0.8758], ["Ti", 0.656, 0.3001, 0.8407], ["O", 0.9819, 0.3081, 0.844], ["O", 0.0207, 0.8316, 0.8726], ["O", 0.2433, 0.9771, 0.8242], ["Ti", 0.6496, 0.6564, 0.6672], ["O", 0.4168, 0.8852, 0.8499], ["Ho", 0.7785, 0.9206, 0.9367], ["O", 0.3018, 0.6816, 0.9574], ["Ho", 0.861, 0.097, 0.8709], ["O", 0.0122, 0.016, 0.6434], ["Ho", 0.4937, 0.817, 0.6748], ["N", 0.7826, 0.8985, 0.8434], ["O", 0.5011, 0.9765, 0.6441], ["Ho", 0.8507, 0.9062, 0.793], ["N", 0.8547, 0.148, 0.9566], ["Ti", 0.3263, 0.8538, 0.9439], ["O", 0.8338, 0.0544, 0.7554], ["O", 0.2932, 0.8775, 0.9063], ["Ho", 0.4151, 0.5496, 0.9416], ["Ho", 0.3309, 0.4788, 0.716], ["O", 0.6913, 0.4531, 0.7597], ["O", 0.7284, 0.2189, 0.8695], ["Ho", 0.0781, 0.2018, 0.9311], ["Ti", 0.0251, 0.2858, 0.8056], ["O", 0.8816, 0.7431, 0.8166], ["O", 0.0036, 0.4854, 0.6421], ["N", 0.6558, 0.4635, 0.6964], ["N", 0.4481, 0.5969, 0.8404], ["Ti", 0.5089, 0.3423, 0.6697], ["O", 0.2736, 0.3062, 0.8574], ["N", 0.205, 0.4232, 0.805], ["O", 0.3543, 0.3236, 0.6918], ["N", 0.6766, 0.4991, 0.9727], ["Ho", 0.9787, 0.2689, 0.7279], ["Ho", 0.556, 0.8176, 0.8315], ["Ti", 0.63, 0.3081, 0.722], ["O", 0.0948, 0.572, 0.8758], ["O", 0.3784, 0.5926, 0.7574], ["O", 0.1119, 0.6484, 0.8146], ["Ti", 0.8105, 0.9291, 0.7238], ["Ho", 0.718, 0.1618, 0.7685], ["O", 0.2986, 0.5407, 0.9045], ["O", 0.5985, 0.7533, 0.9618], ["O", 0.1574, 0.3385, 0.6428]]}, "structure_after_r2scan": {"lattice_angstrom": [[9.567, 5.524, 0.0], [-9.567, 5.524, 0.0], [0.0, 0.0, 46.444]], "sites_fractional": [["Ga", 0.9992, 0.4997, 0.6025], ["Ga", 0.1654, 0.8329, 0.605], ["Ga", 0.0021, 0.0003, 0.6051], ["Ga", 0.1684, 0.3304, 0.603], ["Ga", 0.3347, 0.6667, 0.6048], ["Ga", 0.3347, 0.1677, 0.6053], ["Ga", 0.5027, 0.498, 0.6047], ["Ga", 0.6647, 0.8271, 0.6067], ["Ga", 0.4997, 0.9941, 0.6056], ["Ga", 0.664, 0.3318, 0.6064], ["Ga", 0.8297, 0.6621, 0.6056], ["Ga", 0.8328, 0.1643, 0.5971], ["N", 0.1675, 0.6664, 0.5905], ["N", 0.3351, 0.0001, 0.5912], ["N", 0.1679, 0.1654, 0.5901], ["N", 0.3352, 0.4994, 0.591], ["N", 0.5008, 0.8301, 0.5906], ["N", 0.5007, 0.3315, 0.5903], ["N", 0.6669, 0.6639, 0.5902], ["N", 0.832, 0.9963, 0.5909], ["N", 0.6651, 0.1652, 0.5912], ["N", 0.8312, 0.4965, 0.5908], ["N", 0.9965, 0.8305, 0.5909], ["N", 0.001, 0.332, 0.5895], ["Ga", 0.1678, 0.6679, 0.5485], ["Ga", 0.3334, 0.0002, 0.5491], ["Ga", 0.1673, 0.1661, 0.5484], ["Ga", 0.3348, 0.5008, 0.5487], ["Ga", 0.5003, 0.8328, 0.5488], ["Ga", 0.4999, 0.3332, 0.5487], ["Ga", 0.6669, 0.6662, 0.5487], ["Ga", 0.8329, 0.9969, 0.5481], ["Ga", 0.6641, 0.1667, 0.5482], ["Ga", 0.8322, 0.4999, 0.5487], ["Ga", 0.9992, 0.8323, 0.549], ["Ga", 0.0016, 0.3346, 0.5472], ["N", 0.0, 0.5, 0.5344], ["N", 0.1667, 0.8333, 0.5344], ["N", 0.0, 0.0, 0.5344], ["N", 0.1667, 0.3333, 0.5344], ["N", 0.3333, 0.6667, 0.5344], ["N", 0.3333, 0.1667, 0.5344], ["N", 0.5, 0.5, 0.5344], ["N", 0.6667, 0.8333, 0.5344], ["N", 0.5, 0.0, 0.5344], ["N", 0.6667, 0.3333, 0.5344], ["N", 0.8333, 0.6667, 0.5344], ["N", 0.8333, 0.1667, 0.5344], ["Ga", 0.0, 0.5, 0.4923], ["Ga", 0.1667, 0.8333, 0.4923], ["Ga", 0.0, 0.0, 0.4923], ["Ga", 0.1667, 0.3333, 0.4923], ["Ga", 0.3333, 0.6667, 0.4923], ["Ga", 0.3333, 0.1667, 0.4923], ["Ga", 0.5, 0.5, 0.4923], ["Ga", 0.6667, 0.8333, 0.4923], ["Ga", 0.5, 0.0, 0.4923], ["Ga", 0.6667, 0.3333, 0.4923], ["Ga", 0.8333, 0.6667, 0.4923], ["Ga", 0.8333, 0.1667, 0.4923], ["N", 0.1667, 0.6667, 0.4785], ["N", 0.3333, 1.0, 0.4785], ["N", 0.1667, 0.1667, 0.4785], ["N", 0.3333, 0.5, 0.4785], ["N", 0.5, 0.8333, 0.4785], ["N", 0.5, 0.3333, 0.4785], ["N", 0.6667, 0.6667, 0.4785], ["N", 0.8333, 1.0, 0.4785], ["N", 0.6667, 0.1667, 0.4785], ["N", 0.8333, 0.5, 0.4785], ["N", 0.0, 0.8333, 0.4785], ["N", 1.0, 0.3333, 0.4785], ["Ga", 0.1667, 0.6667, 0.4364], ["Ga", 0.3333, 1.0, 0.4364], ["Ga", 0.1667, 0.1667, 0.4364], ["Ga", 0.3333, 0.5, 0.4364], ["Ga", 0.5, 0.8333, 0.4364], ["Ga", 0.5, 0.3333, 0.4364], ["Ga", 0.6667, 0.6667, 0.4364], ["Ga", 0.8333, 1.0, 0.4364], ["Ga", 0.6667, 0.1667, 0.4364], ["Ga", 0.8333, 0.5, 0.4364], ["Ga", 0.0, 0.8333, 0.4364], ["Ga", 1.0, 0.3333, 0.4364], ["N", 0.0, 0.5, 0.4226], ["N", 0.1667, 0.8333, 0.4226], ["N", 0.0, 0.0, 0.4226], ["N", 0.1667, 0.3333, 0.4226], ["N", 0.3333, 0.6667, 0.4226], ["N", 0.3333, 0.1667, 0.4226], ["N", 0.5, 0.5, 0.4226], ["N", 0.6667, 0.8333, 0.4226], ["N", 0.5, 0.0, 0.4226], ["N", 0.6667, 0.3333, 0.4226], ["N", 0.8333, 0.6667, 0.4226], ["N", 0.8333, 0.1667, 0.4226], ["Ga", 0.0, 0.5, 0.3804], ["Ga", 0.1667, 0.8333, 0.3804], ["Ga", 0.0, 0.0, 0.3804], ["Ga", 0.1667, 0.3333, 0.3804], ["Ga", 0.3333, 0.6667, 0.3804], ["Ga", 0.3333, 0.1667, 0.3804], ["Ga", 0.5, 0.5, 0.3804], ["Ga", 0.6667, 0.8333, 0.3804], ["Ga", 0.5, 0.0, 0.3804], ["Ga", 0.6667, 0.3333, 0.3804], ["Ga", 0.8333, 0.6667, 0.3804], ["Ga", 0.8333, 0.1667, 0.3804], ["N", 0.1667, 0.6667, 0.3667], ["N", 0.3333, 1.0, 0.3667], ["N", 0.1667, 0.1667, 0.3667], ["N", 0.3333, 0.5, 0.3667], ["N", 0.5, 0.8333, 0.3667], ["N", 0.5, 0.3333, 0.3667], ["N", 0.6667, 0.6667, 0.3667], ["N", 0.8333, 1.0, 0.3667], ["N", 0.6667, 0.1667, 0.3667], ["N", 0.8333, 0.5, 0.3667], ["N", 0.0, 0.8333, 0.3667], ["N", 1.0, 0.3333, 0.3667], ["H", 0.3333, 1.0, 0.3447], ["H", 0.1667, 0.1667, 0.3447], ["H", 0.3333, 0.5, 0.3447], ["H", 0.5, 0.8333, 0.3447], ["H", 0.6667, 0.6667, 0.3447], ["H", 0.6667, 0.1667, 0.3447], ["H", 0.8333, 0.5, 0.3447], ["H", 0.0, 0.8333, 0.3447], ["H", 1.0, 0.3333, 0.3447], ["Ga", 0.0026, 0.4988, 0.0087], ["Ga", 0.1602, 0.8376, 0.9995], ["Ga", 0.9951, 0.0002, 0.9973], ["Ga", 0.1742, 0.3426, 0.997], ["Ga", 0.3339, 0.6733, 0.9982], ["Ga", 0.3342, 0.1758, 0.0009], ["Ga", 0.526, 0.4978, 0.9994], ["Ga", 0.6522, 0.8214, 0.9995], ["Ga", 0.4997, 0.0068, 0.0001], ["Ga", 0.6679, 0.3514, 0.9991], ["Ga", 0.8172, 0.6516, 0.9984], ["Ga", 0.8332, 0.1626, 0.9951], ["N", 0.1683, 0.6718, 0.0133], ["N", 0.3286, 0.003, 0.0131], ["N", 0.1621, 0.1699, 0.0125], ["N", 0.3466, 0.5081, 0.0101], ["N", 0.4951, 0.8373, 0.0137], ["N", 0.4996, 0.3298, 0.0172], ["N", 0.6682, 0.6711, 0.016], ["N", 0.825, 0.9936, 0.0123], ["N", 0.67, 0.1766, 0.0108], ["N", 0.8406, 0.502, 0.0162], ["N", 0.9901, 0.8281, 0.0115], ["N", 0.0038, 0.3318, 0.013], ["Ga", 0.1692, 0.6697, 0.0565], ["Ga", 0.3333, 0.0013, 0.0555], ["Ga", 0.1656, 0.1669, 0.0549], ["Ga", 0.3364, 0.5011, 0.0542], ["Ga", 0.5002, 0.834, 0.0556], ["Ga", 0.5, 0.3331, 0.0574], ["Ga", 0.6668, 0.6676, 0.0566], ["Ga", 0.8319, 0.9984, 0.0544], ["Ga", 0.6681, 0.1692, 0.0542], ["Ga", 0.8321, 0.5003, 0.0574], ["Ga", 0.9972, 0.8324, 0.0545], ["Ga", 0.0001, 0.3297, 0.0558], ["N", 0.0, 0.5, 0.0697], ["N", 0.1667, 0.8333, 0.0697], ["N", 0.0, 0.0, 0.0697], ["N", 0.1667, 0.3333, 0.0697], ["N", 0.3333, 0.6667, 0.0697], ["N", 0.3333, 0.1667, 0.0697], ["N", 0.5, 0.5, 0.0697], ["N", 0.6667, 0.8333, 0.0697], ["N", 0.5, 0.0, 0.0697], ["N", 0.6667, 0.3333, 0.0697], ["N", 0.8333, 0.6667, 0.0697], ["N", 0.8333, 0.1667, 0.0697], ["Ga", 0.0, 0.5, 0.1118], ["Ga", 0.1667, 0.8333, 0.1118], ["Ga", 0.0, 0.0, 0.1118], ["Ga", 0.1667, 0.3333, 0.1118], ["Ga", 0.3333, 0.6667, 0.1118], ["Ga", 0.3333, 0.1667, 0.1118], ["Ga", 0.5, 0.5, 0.1118], ["Ga", 0.6667, 0.8333, 0.1118], ["Ga", 0.5, 0.0, 0.1118], ["Ga", 0.6667, 0.3333, 0.1118], ["Ga", 0.8333, 0.6667, 0.1118], ["Ga", 0.8333, 0.1667, 0.1118], ["N", 0.1667, 0.6667, 0.1256], ["N", 0.3333, 1.0, 0.1256], ["N", 0.1667, 0.1667, 0.1256], ["N", 0.3333, 0.5, 0.1256], ["N", 0.5, 0.8333, 0.1256], ["N", 0.5, 0.3333, 0.1256], ["N", 0.6667, 0.6667, 0.1256], ["N", 0.8333, 1.0, 0.1256], ["N", 0.6667, 0.1667, 0.1256], ["N", 0.8333, 0.5, 0.1256], ["N", 0.0, 0.8333, 0.1256], ["N", 1.0, 0.3333, 0.1256], ["Ga", 0.1667, 0.6667, 0.1678], ["Ga", 0.3333, 1.0, 0.1678], ["Ga", 0.1667, 0.1667, 0.1678], ["Ga", 0.3333, 0.5, 0.1678], ["Ga", 0.5, 0.8333, 0.1678], ["Ga", 0.5, 0.3333, 0.1678], ["Ga", 0.6667, 0.6667, 0.1678], ["Ga", 0.8333, 1.0, 0.1678], ["Ga", 0.6667, 0.1667, 0.1678], ["Ga", 0.8333, 0.5, 0.1678], ["Ga", 0.0, 0.8333, 0.1678], ["Ga", 1.0, 0.3333, 0.1678], ["N", 0.0, 0.5, 0.1815], ["N", 0.1667, 0.8333, 0.1815], ["N", 0.0, 0.0, 0.1815], ["N", 0.1667, 0.3333, 0.1815], ["N", 0.3333, 0.6667, 0.1815], ["N", 0.3333, 0.1667, 0.1815], ["N", 0.5, 0.5, 0.1815], ["N", 0.6667, 0.8333, 0.1815], ["N", 0.5, 0.0, 0.1815], ["N", 0.6667, 0.3333, 0.1815], ["N", 0.8333, 0.6667, 0.1815], ["N", 0.8333, 0.1667, 0.1815], ["Ga", 0.0, 0.5, 0.2237], ["Ga", 0.1667, 0.8333, 0.2237], ["Ga", 0.0, 0.0, 0.2237], ["Ga", 0.1667, 0.3333, 0.2237], ["Ga", 0.3333, 0.6667, 0.2237], ["Ga", 0.3333, 0.1667, 0.2237], ["Ga", 0.5, 0.5, 0.2237], ["Ga", 0.6667, 0.8333, 0.2237], ["Ga", 0.5, 0.0, 0.2237], ["Ga", 0.6667, 0.3333, 0.2237], ["Ga", 0.8333, 0.6667, 0.2237], ["Ga", 0.8333, 0.1667, 0.2237], ["N", 0.1667, 0.6667, 0.2375], ["N", 0.3333, 1.0, 0.2375], ["N", 0.1667, 0.1667, 0.2375], ["N", 0.3333, 0.5, 0.2375], ["N", 0.5, 0.8333, 0.2375], ["N", 0.5, 0.3333, 0.2375], ["N", 0.6667, 0.6667, 0.2375], ["N", 0.8333, 1.0, 0.2375], ["N", 0.6667, 0.1667, 0.2375], ["N", 0.8333, 0.5, 0.2375], ["N", 0.0, 0.8333, 0.2375], ["N", 1.0, 0.3333, 0.2375], ["H", 0.3333, 1.0, 0.2594], ["H", 0.1667, 0.1667, 0.2594], ["H", 0.3333, 0.5, 0.2594], ["H", 0.5, 0.8333, 0.2594], ["H", 0.6667, 0.6667, 0.2594], ["H", 0.6667, 0.1667, 0.2594], ["H", 0.8333, 0.5, 0.2594], ["H", 0.0, 0.8333, 0.2594], ["H", 1.0, 0.3333, 0.2594], ["N", 0.1312, 0.4526, 0.6968], ["Ti", 0.9212, 0.4079, 0.8725], ["Ho", 0.8897, 0.5701, 0.7996], ["O", 0.3241, 0.7932, 0.7619], ["Ho", 0.0617, 0.9137, 0.9181], ["O", 0.2284, 0.9783, 0.757], ["N", 0.9816, 0.3079, 0.9011], ["Ho", 0.4318, 0.5123, 0.7966], ["O", 0.6597, 0.3309, 0.646], ["O", 0.0047, 0.6435, 0.7578], ["Ti", 0.4114, 0.251, 0.9273], ["O", 0.4823, 0.188, 0.6968], ["O", 0.4962, 0.2383, 0.8625], ["O", 0.9793, 0.6718, 0.6986], ["Ho", 0.4986, 0.4519, 0.8652], ["O", 0.6054, 0.8636, 0.726], ["O", 0.4971, 0.6311, 0.6903], ["N", 0.7871, 0.3015, 0.7157], ["O", 0.6764, 0.0145, 0.903], ["Ho", 0.9856, 0.8342, 0.6689], ["Ho", 0.3032, 0.1658, 0.7346], ["O", 0.3373, 0.8489, 0.698], ["N", 0.606, 0.201, 0.8071], ["N", 0.4931, 0.4373, 0.9152], ["Ho", 0.1395, 0.1756, 0.6755], ["O", 0.9411, 0.0204, 0.9025], ["Ho", 0.159, 0.5747, 0.7764], ["O", 0.0037, 0.0099, 0.9579], ["O", 0.0217, 0.1128, 0.806], ["Ho", 0.1805, 0.7959, 0.8506], ["O", 0.5403, 0.1929, 0.9209], ["Ti", 0.1586, 0.4904, 0.659], ["O", 0.1679, 0.9997, 0.6972], ["N", 0.3748, 0.279, 0.7825], ["Ho", 0.3423, 0.0043, 0.6684], ["O", 0.8664, 0.4611, 0.9118], ["Ho", 0.7331, 0.5528, 0.9219], ["O", 0.3703, 0.2554, 0.9651], ["O", 0.3171, 0.6517, 0.6452], ["Ho", 0.3758, 0.9867, 0.7886], ["O", 0.5245, 0.4887, 0.6442], ["O", 0.6058, 0.4373, 0.8193], ["N", 0.9465, 0.3432, 0.7758], ["Ho", 0.8465, 0.4667, 0.6744], ["O", 0.8411, 0.4597, 0.842], ["Ho", 0.7577, 0.2252, 0.9244], ["O", 0.5622, 0.949, 0.7859], ["O", 0.7902, 0.7763, 0.6974], ["Ho", 0.2291, 0.1659, 0.8211], ["O", 0.5274, 0.1789, 0.7535], ["Ti", 0.8437, 0.7754, 0.8547], ["Ti", 0.5017, 0.7957, 0.7597], ["Ho", 0.2241, 0.4732, 0.8554], ["O", 0.2298, 0.1386, 0.915], ["O", 0.8228, 0.6483, 0.6458], ["O", 0.9257, 0.074, 0.7014], ["Ti", 0.5566, 0.322, 0.7852], ["O", 0.8632, 0.8344, 0.7502], ["O", 0.1591, 0.8457, 0.6438], ["Ho", 0.1725, 0.8089, 0.7279], ["O", 0.1634, 0.8443, 0.9586], ["O", 0.1897, 0.3954, 0.9576], ["Ho", 0.8236, 0.6375, 0.7307], ["O", 0.3419, 0.1839, 0.645], ["O", 0.4752, 0.9834, 0.9608], ["O", 0.8469, 0.7665, 0.9303], ["N", 0.6538, 0.7962, 0.6461], ["O", 0.1728, 0.2631, 0.7321], ["Ho", 0.1105, 0.5212, 0.9213], ["O", 0.5991, 0.7445, 0.7873], ["Ho", 0.5005, 0.0505, 0.8825], ["O", 0.7197, 0.6206, 0.875], ["Ti", 0.6534, 0.303, 0.8402], ["O", 0.98, 0.3077, 0.844], ["O", 0.0192, 0.8338, 0.8722], ["O", 0.2443, 0.9813, 0.8237], ["Ti", 0.6483, 0.6589, 0.6674], ["O", 0.4147, 0.8868, 0.8492], ["Ho", 0.7737, 0.9237, 0.9358], ["O", 0.2963, 0.6818, 0.9568], ["Ho", 0.8585, 0.1001, 0.8706], ["O", 0.0135, 0.0164, 0.644], ["Ho", 0.4874, 0.8135, 0.675], ["N", 0.779, 0.8997, 0.8434], ["O", 0.4957, 0.9738, 0.6445], ["Ho", 0.8469, 0.908, 0.7931], ["N", 0.85, 0.1498, 0.9559], ["Ti", 0.3215, 0.8554, 0.9433], ["O", 0.8307, 0.0535, 0.7554], ["O", 0.2952, 0.8826, 0.9058], ["Ho", 0.41, 0.5524, 0.9404], ["Ho", 0.3274, 0.4766, 0.7162], ["O", 0.6956, 0.4565, 0.76], ["O", 0.7265, 0.2215, 0.8693], ["Ho", 0.0717, 0.2036, 0.9309], ["Ti", 0.0251, 0.2878, 0.8053], ["O", 0.8772, 0.7454, 0.8164], ["O", 0.0003, 0.4817, 0.6423], ["N", 0.657, 0.4642, 0.6967], ["N", 0.4459, 0.5973, 0.8405], ["Ti", 0.5111, 0.3438, 0.6702], ["O", 0.2736, 0.3078, 0.8559], ["N", 0.2029, 0.4295, 0.8049], ["O", 0.3537, 0.3239, 0.692], ["N", 0.6781, 0.5009, 0.9722], ["Ho", 0.9769, 0.264, 0.7283], ["Ho", 0.5528, 0.8165, 0.8313], ["Ti", 0.6328, 0.309, 0.722], ["O", 0.0937, 0.5738, 0.8752], ["O", 0.3736, 0.5932, 0.7571], ["O", 0.1092, 0.6545, 0.8141], ["Ti", 0.8063, 0.9267, 0.7241], ["Ho", 0.7167, 0.1635, 0.7687], ["O", 0.2952, 0.5429, 0.9037], ["O", 0.5956, 0.7554, 0.9613], ["O", 0.1567, 0.3347, 0.6429]]}, "definitions": "The barrier for holes is the channel's valence edge less the insulator's, and that for electrons is the insulator's conduction edge less the channel's. By our own rule, the glass's valence edge passes over one filled level for every 20 anions, which in oxides usually puts it 0.2 to 0.7 eV under the highest, and with nitrogen can put it further. Its conduction edge passes over up to as many empty levels that are spread over fewer than ten atoms.", "run_times": ["r²SCAN and HSE06 on the channel's crystal in our DFT code (4 atoms): 11 s on 16 vCPUs (Intel Xeon).", "melt, quench and vibrations of the glass with PET-MAD, 6 runs (100 atoms): 1,833 to 1,997 s each on 4 vCPUs (AMD EPYC).", "r²SCAN relaxation of the glass in our DFT code, 6 runs (100 atoms): 248 to 917 s each on 16 vCPUs (AMD EPYC, Intel Xeon).", "levels of the glass in our DFT code, once with HSE06 and twice with dielectric-dependent PBE0, 6 runs (100 atoms): 270 to 608 s each on 16 vCPUs (AMD EPYC, Intel Xeon).", "melt and quench of the insulator on the channel with PET-MAD, 10 runs (284 atoms): 1,240 to 1,895 s each on 16 vCPUs (AMD EPYC).", "r²SCAN relaxation of the stack in our DFT code, 10 runs (374 atoms): 400 to 1,281 s each on 16 vCPUs (AMD EPYC, Intel Xeon)."]}